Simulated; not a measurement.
{"formula": "Hf5Ga3S", "space_group": "P6_3/mcm", "property": "relaxed structure and formation energy", "method": {"name": "r²SCAN", "program": "dft", "known_error": "On alloys and other crystals with few anions or none in our tests, it missed measured formation enthalpies by 0.05 eV per atom and volumes by 1.5% on average. Its competing phases and elements may have used any of our builds. Put on one zero, their energies agreed within 0.13 meV per atom in nine of ten, but about one magnetic run in fifty ended in another state."}, "notes": ["A learned potential took the relaxation's first steps, and DFT finished it. No distortion of lower symmetry was looked for, except any that an order of spins or orbitals brings, so the crystal may be unstable against one.", "The values with spin–orbit coupling rest on a further run, with no atom moved. All the others leave it out.", "The hull is built from a list of measured and predicted phases of these elements, in the same method. Most of those were relaxed by a learned potential and then loosely by DFT, which in a few left the potential's cell as it was.", "In our tests the cohesive energies of 22 transition metals missed by 0.4 eV per atom on average, and a compound carries its elements' errors in proportion.", "The states at the Fermi level are averaged over about 0.1 eV.", "A label such as Hf1 counts that element's sites, in the structure's order.", "The formation energy is relative to hcp Hf, α-Ga and orthorhombic S₈.", "Our list of phases has no other structure of this formula, so none was compared."], "structure": {"cell": {"a": 8.065, "c": 5.884}, "sites": [["Hf", "4d", "1/3", "2/3", 0], ["Hf", "6g", 0.2577, 0, 0.25], ["Ga", "6g", 0.6033, 0, 0.25], ["S", "2b", 0, 0, 0]], "relaxed_in": "r²SCAN", "before_relaxation": {"source": "a guess, made by putting other elements into another crystal's structure, and relaxing or resizing it with learned potentials", "space_group": "P6_3/mcm", "cell": {"a": 8.067, "c": 5.95}, "sites": [["Hf", "4d", "1/3", "2/3", 0], ["Hf", "6g", 0.2533, 0, 0.25], ["Ga", "6g", 0.6007, 0, 0.25], ["S", "2b", 0, 0, 0]]}}, "values": {"formation_energy_eV_per_atom": -0.828, "energy_above_hull_meV_per_atom": 0, "cohesive_energy_eV_per_atom": 5.64, "band_gap_eV": 0.0, "states_at_fermi_level_per_eV_per_atom": 0.53, "unenhanced_sommerfeld_coefficient_mJ_per_K2_per_mol_of_atoms": 1.24, "density_g_per_cm3": 11.36, "volume_Å3_per_atom": 18.41, "magnetic_order": "none", "formation_energy_with_spin_orbit_eV_per_atom": -0.828, "band_gap_with_spin_orbit_eV": 0.0, "states_at_fermi_level_with_spin_orbit_per_eV_per_atom": 0.53, "dimensions_of_bonding": 3, "is_polar": false, "nearest_neighbours_Å": {"Hf–S": 2.55, "Hf–Ga": 2.79}, "neighbours": {"Hf1": "6 Ga at 2.88 Å and 8 Hf (2 at 2.94 and 6 at 3.38 Å)", "Hf2": "2 S at 2.55 Å, 5 Ga (1 at 2.79, 2 at 2.81 and 2 at 3.15 Å) and 10 Hf (4 at 3.38 and 6 at 3.60 Å)", "Ga": "9 Hf at 2.79 to 3.15 Å", "S": "6 Hf at 2.55 Å [SHf₆ octahedron]"}, "shortest_distances_of_other_pairs_Å": {"Ga–Ga": 3.38}, "lowest_mixture_of_other_formulas": [{"formula": "Hf5Ga3", "space_group": "P6_3/mcm", "share_of_atoms": 0.444, "formation_energy_eV_per_atom": -0.513, "structure_is_from": "the Materials Project"}, {"formula": "HfGa", "space_group": "I4_1/amd", "share_of_atoms": 0.333, "formation_energy_eV_per_atom": -0.604, "structure_is_by_analogy": true}, {"formula": "HfS", "space_group": "P-6m2", "share_of_atoms": 0.222, "formation_energy_eV_per_atom": -1.689, "structure_is_from": "the Materials Project"}], "energy_above_that_mixture_meV_per_atom": -23}, "notes_on_the_results": {"notes": ["The HfGa in the mixture lies 29 meV per atom below a measured form, which is in space group Pbcm (COD 1522450).", "The relaxed crystal is itself among the listed phases, one built by analogy with a form of Zr₅Sn₃S.", "No lower state came from starting with parallel or opposed spins."]}, "run_times": {"relaxation_and_ground_state": ["The learned potential PET-MAD, first guess at the structure, which DFT may not use (18 atoms): 23 s on 4 vCPUs (AMD EPYC).", "r²SCAN single point, 9 runs (18 atoms): from 13 s (6×6×6 k-mesh, light settings) to 34 s (150 k-points, spin-polarised, light settings) on 4 vCPUs (AMD EPYC), summing to 3.5 min.", "r²SCAN single point, 3 runs (spin-polarised, light settings): from 23 s (18 atoms, 150 k-points) to 2.7 min (36 atoms, 108 k-points) on 16 vCPUs (Intel Xeon), summing to 3.8 min.", "r²SCAN relaxation, 2 runs (18 atoms): 13 s (175 k-points, 5 steps) and 18 s (324 k-points, 3 steps) on 16 vCPUs (Intel Xeon).", "r²SCAN single point with band energies (18 atoms, 175 k-points, bands at 78 k-points): 18 s on 16 vCPUs (Intel Xeon).", "r²SCAN single point with density of states (18 atoms, 80 k-points, 640-point k-mesh for the density of states): 19 s on 16 vCPUs (Intel Xeon).", "r²SCAN+SOC single point with density of states (18 atoms, 80 k-points, 640-point k-mesh for the density of states): 76 s on 16 vCPUs (Intel Xeon).", "Together these used 1.9 vCPU-hours."]}}